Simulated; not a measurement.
{"formula": "ZnGeP2", "space_group": "I-42d", "property": "infrared spectrum", "method": {"name": "r²SCAN, from the harmonic vibrations at Γ and the Born charges", "program": "dft", "known_error": "In our tests of r²SCAN on 200 measured infrared and Raman lines of 41 crystals, half of the frequencies were within 1.6% and nine in ten within 7%, soft ones worst, but no intensity was compared with a measurement."}, "notes": ["By symmetry, the optical modes are A1 + 3B1, seen in Raman spectra alone; 3B2 + 6E, seen in both Raman and infrared spectra; and 2A2, seen in neither.", "The lines are at their harmonic, transverse frequencies. Stability away from Γ wasn't calculated. Only some are described one by one, mostly the strongest. Intensities are areas, averaged over directions and for a mole of the formula as it's written. A relative one has the largest as 100. Brackets give the direction of the field that is absorbed. Only the main shares of the kinetic energy are given. A line with no motion named may still stretch bonds.", "The remaining notes are on the crystal's structure and ground state.", "The gap in r²SCAN is typically 20 to 30% too narrow, by our tests."], "caution": "Some of these results are doubtful; see the notes after them.", "values": {"infrared_active_lines": 9, "strongest_line_cm-1": 376, "its_intensity_km_per_mol": 259, "total_intensity_km_per_mol": 945, "highest_polar_longitudinal_frequency_cm-1": 401, "lines": [{"frequency_cm-1": 102, "symmetry": "E (⊥ c)", "relative_intensity": 0, "raman_active": true, "kinetic_energy": "Zn 62%, P 20%, Ge 18%"}, {"frequency_cm-1": 146, "symmetry": "E (⊥ c)", "relative_intensity": 0, "raman_active": true, "kinetic_energy": "Ge 53%, Zn 29%, P 18%"}, {"frequency_cm-1": 204, "symmetry": "E (⊥ c)", "relative_intensity": 5, "raman_active": true, "kinetic_energy": "Zn 52%, Ge 44%"}, {"frequency_cm-1": 328, "symmetry": "E (⊥ c)", "relative_intensity": 44, "raman_active": true, "kinetic_energy": "P 81%, Zn 19%", "motion": "stretches Zn–P"}, {"frequency_cm-1": 339, "symmetry": "B2 (∥ c)", "relative_intensity": 95, "raman_active": true, "kinetic_energy": "P 74%, Zn 18%", "motion": "stretches Zn–P"}, {"frequency_cm-1": 362, "symmetry": "E (⊥ c)", "relative_intensity": 93, "raman_active": true, "kinetic_energy": "P 72%, Ge 24%", "motion": "stretches Ge–P and Zn–P"}, {"frequency_cm-1": 376, "symmetry": "E (⊥ c)", "relative_intensity": 100, "raman_active": true, "kinetic_energy": "P 74%, Ge 25%", "motion": "stretches Ge–P"}, {"frequency_cm-1": 394, "symmetry": "B2 (∥ c)", "relative_intensity": 26, "raman_active": true, "kinetic_energy": "P 82%, Ge 17%", "motion": "stretches Ge–P"}], "all_absorbing_lines_cm-1": [102, 124, 146, 204, 328, 339, 362, 376, 394], "their_relative_intensities": [0, 0, 0, 5, 44, 95, 93, 100, 26]}, "structure": {"cell": {"a": 5.447, "c": 10.73}, "sites": [["Zn", "4a", 0, 0, 0], ["Ge", "4b", 0, 0, 0.5], ["P", "8d", 0.2542, 0.25, 0.125]], "relaxed_in": "r²SCAN", "starting_structure": "a measured one from the Crystallography Open Database"}, "measured": ["The measured highest zone-centre phonon that isn't an LO mode is 399 cm⁻¹, by infrared or Raman spectroscopy (quoted by Tyuterev, arXiv:1910.02347, 2019).", "A measured frequency includes anharmonicity, which a harmonic one leaves out, and a mode that the measurement doesn't see can lie higher."], "ground_state": {"method": "r²SCAN", "program": "dft", "energy_above_hull_meV_per_atom": 0, "magnetic_order": "none"}, "notes_on_the_results": {"notes": ["The measured lines, matched by symmetry and order, are as quoted by Tyuterev (arXiv:1910.02347).", "The second strongest line, at 339 cm⁻¹, is 95% as strong as the strongest, so a small error could make them change places.", "The Born charges, as means over directions and each element's atoms, are 1.59 for Zn, 2.12 for Ge and −1.85 for P.", "The remaining notes are on the crystal's structure and ground state.", "Learned potentials relaxed some other structures of this formula and put them higher, and DFT didn't calculate them, so one may still be lower."]}, "run_times": {"this_property": ["r²SCAN DFPT Γ-point phonons, permittivity and Born charges with their ground state (8 atoms, 5×5×5 k-mesh, 6×6×6 k-mesh for the field's response in a reduced basis): 2.2 min on 16 vCPUs (Intel Xeon)."]}}